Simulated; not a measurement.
{"formula": "HfNi5P", "space_group": "P4/mmm", "property": "orbital make-up of the electronic states", "method": {"name": "r²SCAN, with Löwdin's projections of the states", "program": "our DFT code", "known_error": "In our tests on 61 crystals, our DFT code and VASP agreed within 0.05 eV on a centre and 1 point on a share nine times in ten, but another choice of orbitals often changes a share by 10 to 60% of itself, and typically moves a centre by 0.1 eV, or by 0.3 for an early metal's d and 0.7 for a metal's p."}, "notes": ["Our DFT code projects the states on free atoms' orbitals, made orthogonal by Löwdin's method, and our own script averages over energy, so counts and shares are approximate.", "A shell's centre is the mean energy of the middle 80% of its filled states, over all its element's atoms, and its marks are the means around their 10% and 90% points. Its count includes its share of the bonds, so a formally empty shell has one too.", "Energies are from the Fermi level, and states are counted down to −12 eV, or −17 for Hf 5d and P 3p. A shell may have gaps between its marks, so its centre is a mean and needn't be a level. Weight in a distant band can pull a mark far out, and the centre too.", "Densities of states are of both spins, and are converged to about 5%, except beside narrow peaks and in dips. Those at the Fermi level are averaged over about 0.1 eV, so beside a steep edge they take in its tail.", "The rest of the states lies in shells that aren't named, such as most elements' outer s, or in no orbital, as between the atoms. Most metals' empty p shells aren't projected on, so their neighbours' counts and shares take in part of that weight.", "These states are calculated without spin–orbit coupling, which would split Hf 5d."], "values": {"filled_shells": {"Hf 5d": {"electrons_per_atom": 3.2, "centre_eV": -3.47, "lower_mark_eV": -5.4, "upper_mark_eV": -1.6}, "Ni 3d": {"electrons_per_atom": 8.8, "centre_eV": -2.51, "lower_mark_eV": -4.2, "upper_mark_eV": -1.3}, "P 3p": {"electrons_per_atom": 3.9, "centre_eV": -5.83, "lower_mark_eV": -7.4, "upper_mark_eV": -2.1}}, "states_at_the_fermi_level_per_eV_per_atom": 0.53, "mean_states_per_eV_per_atom_in_ranges_from_the_fermi_level": {"−1.5 to 0 eV": 0.66, "−0.3 to 0 eV": 0.48, "0 to 0.3 eV": 0.37, "0 to 1.5 eV": 0.58}, "shares_at_the_fermi_level_percent": {"Ni 3d": 63, "P 3p": 11, "Hf 5d": 9, "the rest": 17}, "states_at_the_fermi_level_per_eV_per_atom_of_its_element": {"Hf 5d": 0.34, "Ni 3d": 0.47, "P 3p": 0.4}}, "structure": {"cell": {"a": 3.664, "c": 6.384}, "sites": [["Hf", "1a", 0, 0, 0], ["Ni", "1c", 0.5, 0.5, 0], ["Ni", "4i", 0, 0.5, 0.2974], ["P", "1d", 0.5, 0.5, 0.5]], "relaxed_in": "r²SCAN", "starting_structure": "a calculated one from the Alexandria database"}, "ground_state": {"method": "r²SCAN", "program": "our DFT code", "energy_above_hull_meV_per_atom": 46, "magnetic_order": "none"}, "notes_on_the_results": {"notes": ["Within 1.5 eV of the Fermi level the density of states, per eV and atom and averaged over about 0.1 eV, is highest (2.06) at the lower end of that range. Within 1.5 eV of the Fermi level it is lowest (0.15) at −0.55 eV."]}, "run_times": {"this_property": ["Our DFT code, r²SCAN single point with density of states (7 atoms, 600 k-points, 3,564-point k-mesh for the density of states): 55 s on 4 vCPUs (AMD EPYC)."]}}